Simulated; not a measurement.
{"formula": "DyGa3", "space_group": "Pm-3m", "property": "optical response and colour of a metal", "method": {"name": "r²SCAN", "program": "our DFT code", "known_error": "In our tests on 21 metals, its reflectance near 633 nm missed the measured one by 4 percentage points in the median, but by 19 to 28 in copper, TiN and AuAl₂, and in an earlier test by 38 in VN."}, "notes": ["The spectrum is that of independent particles, without local fields or spin–orbit coupling. The free electrons' damping isn't calculated, but taken as 0.1 eV. The transitions between bands are smeared by 0.1 eV, and their lifetimes, which would smooth peaks and dips, are left out.", "A reflectance is a flat surface's at normal incidence, and the colour is that of its mirror reflection in daylight. They and ε are means over polarisations. The film is free-standing and has that mean ε, and the sunlight is AM1.5G. The sphere is far smaller than the wavelength, and a value for a range is a mean over photon energy.", "The 4f electrons of Dy are held in the core, so every transition from or to them is missing.", "The lowest plasmon is taken as the first energy at which ε₁ rises through zero with an ε₂ under 2, or under 5 if that zero is sharp. The strongest peak of energy loss can lie far higher. Over 8 eV ε₁ often grazes zero, so the plasmon can be many eV wide, and another zero could have counted. Its energy hasn't been tested against measurement.", "The remaining notes are on the crystal's structure and ground state.", "A real form can lie above another if it is made at high pressure or temperature. DFT can also misrank two forms, as r²SCAN puts rutile above anatase, and hcp Co above bcc.", "Dy is calculated as trivalent, with its 4f electrons held in the core, so their moment and levels are left out. Its PAW file is pslibrary's, regenerated with an added f projector that was set by agreement with VASP."], "caution": "The crystal's structure or ground state is in some doubt; see the notes after the results.", "structure": {"cell": {"a": 4.23}, "sites": [["Dy", "1a", 0, 0, 0], ["Ga", "3c", 0, 0.5, 0.5]], "relaxed_in": "r²SCAN", "starting_structure": "a calculated one from the Materials Project"}, "values": {"unscreened_plasma_energy_of_free_electrons_eV": 7.18, "lowest_plasmon_eV": 14.35, "interband_onset_eV": null, "reflectance_percent": {"450 nm": 72, "550 nm": 71, "633 nm": 69, "650 nm": 69}, "permittivity_at_633_nm": {"ε1": -12, "ε2": 35}, "interband_ε2": {"0.5 eV": 57, "0.75 eV": 23, "1 eV": 16, "1.25 eV": 28, "1.5 eV": 43, "2 eV": 34, "3 eV": 14, "5 eV": 5.8}, "plasmonic_quality_−ε1/ε2_at_633_nm": 0.36, "colour_CIELAB": {"L*": 87, "a*": -2, "b*": -1, "C*": 2}, "sunlight_absorbed_by_an_opaque_piece_percent": 29, "daylight_through_a_10_nm_film_percent": 12, "absorption_of_a_small_sphere_in_water_um2_per_um3": {"400 to 700 nm": 9.4, "700 to 1350 nm": 3.8}, "mean_interband_ε2_from_800_to_2500_nm": 30}, "ground_state": {"method": "r²SCAN", "program": "our DFT code", "energy_above_hull_meV_per_atom": 33, "magnetic_order_without_4f_moments": "none"}, "notes_on_the_results": {"notes": ["The mean ε₁ first rises through zero at 1.22 eV, but with an ε₂ of 29 that is too damped to count as a plasmon. The lowest zero that is sharp, or has little loss, is the plasmon at 14.35 eV.", "Up to 8 eV, the mean ε₂ of the transitions between bands has local peaks of 43 at 1.6 eV and 7.5 at 5.9 eV. It is already over 1 at 0.3 eV, the lowest energy that is looked at, so no onset is given. A clear window, in which it stays under 1 just above the plasmon, is looked for only where the plasmon lies under 5 eV.", "Between 0.5 and 5 eV, a small sphere of it in water absorbs with its most prominent peak at 1.13 eV, where its cross-section for each volume is 5.0 μm² per μm³ and ε is −7.4 + 24i. By 5 eV that cross-section has risen further, to 92. The sphere's plasmon needs ε₁ near −3.5 and a small ε₂.", "The remaining notes are on the crystal's structure and ground state.", "The crystal lies 33 meV per atom above another structure of this formula, one from the Materials Project in space group P6_3/mmc."]}, "run_times": {"this_property": ["Our DFT code, r²SCAN single point with independent-particle optics (4 atoms, 864 k-points, 54 bands, k·p interpolation between the k-points): 28 s on 4 vCPUs (AMD EPYC)."]}}